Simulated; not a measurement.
{"formula": "KBiTe2", "space_group": "R-3m", "property": "refractive index and optical absorption", "method": {"name": "r²SCAN+rVV10 by independent particles, moved to HSE06's gap, without excitons, local fields, phonons or spin–orbit coupling", "program": "dft", "known_error": "In our test on PbTe, whose gap spin–orbit coupling nearly closes, this method falsely made it a solar cell of 28% efficiency."}, "notes": ["If p, d or f levels of Bi and Te form a band edge, spin–orbit coupling mixes them, which can shrink the spread between polarisations.", "The onsets share the error of HSE06's gap. In our tests on 56 compounds of Tl, Pb or Bi, HSE06 without spin–orbit coupling missed the measured gap by 0.5 eV on average, and was usually too wide.", "Coordinates of k are in the reciprocal axes of the conventional cell.", "The remaining notes are on the crystal's structure and ground state.", "Without spin–orbit coupling, the gap in r²SCAN+rVV10 of a compound of Pb, Bi or Po can be far wider than the real one, as it is in PbTe and Bi₂Te₃.", "With spin–orbit coupling a gap in r²SCAN+rVV10 is usually too narrow, so it needn't be nearer the real one than the gap without."], "caution": "Some of these results are doubtful; see the notes after them.", "values": {"refractive_index_at_long_wavelengths": 3.33, "electronic_permittivity": 11.1, "refractive_index_at_589_nm": 4.74, "refractive_index_at_589_nm_by_polarisation": {"across c": 5.15, "along c": 3.78}, "birefringence_at_long_wavelengths": 0.428, "birefringence_at_589_nm": 1.377, "abbe_number": null, "onset_of_direct_absorption_at_1_per_μm_eV": 1.9, "onset_above_band_gap_eV": 0.25, "onset_of_direct_absorption_at_10_per_μm_eV": 2.13, "direct_absorption_at_589_nm_per_μm": 7.5, "efficiency_of_an_ideal_solar_cell_0.5_μm_thick_by_direct_absorption_percent": 20.6}, "structure": {"cell": {"a": 4.53, "c": 24.556}, "sites": [["K", "3a", 0, 0, 0], ["Bi", "3b", 0, 0, 0.5], ["Te", "6c", 0, 0, 0.2385]], "relaxed_in": "r²SCAN+rVV10", "starting_structure": "a calculated one, made by putting other elements into a structure from the Materials Project or the Crystallography Open Database and relaxing it with the learned potential PET-OMat"}, "ground_state": {"method": "r²SCAN+rVV10", "program": "dft", "energy_above_hull_meV_per_atom": 0, "magnetic_order": "none"}, "notes_on_the_results": {"notes": ["Spin–orbit coupling takes much of HSE06's gap, so this spectrum, which lacks it, may be far from the real one.", "Every transition is moved up by 0.23 eV, which makes the least direct gap 1.89 eV, as in HSE06. The band gap in HSE06 is 1.65 eV, and without phonons nothing is absorbed between the two.", "The transition across r²SCAN+rVV10's least direct gap, at the zone-boundary point k = (0, 0, 1.5), is allowed: its Kane energy 2|p|²/m is 9.18 eV, as a mean over polarisations (14 across c and 0.00 along c). That is summed over the 2 transitions within about 0.03 eV of the lowest.", "Some polarisation reaches 1 per μm at 1.89 eV, and at 2.08 eV all of them do, a spread of 0.19 eV. By axis, it is first reached at 1.89 eV across c and 2.08 eV along c.", "Up to 9 eV, the mean ε₂, smoothed by 0.1 eV, has peaks of 22 at 3.2 eV and 3.1 at 6.6 eV.", "Light of 589 nm lies above the direct gap, so the index there is the real part of a complex one, which we haven't tested and which can change fast with the wavelength. The mean index rises by 0.6126 from 656 to 486 nm, for an Abbe number of 6.1, which doesn't count, since the crystal absorbs at or near those wavelengths.", "Sunlight (AM1.5G) offers 24.1 mA/cm² above the band gap of 1.65 eV, of which a film 500 nm thick on a mirror, with no reflection at its front, absorbs 16.7 by direct transitions. With only the radiative loss of a perfect absorber with that gap, a film's efficiency would be 20.6%.", "Spin–orbit coupling, which is left out, narrows the least direct gap by 0.97 eV, and may move the onsets by as much. The absorption at 589 nm could then be much stronger. A solar cell's efficiency could be far from this one."]}, "run_times": {"this_property": ["HSE06 single point with band energies (4 atoms, 108 k-points, bands at 4 k-points): 17 s on 16 vCPUs (AMD EPYC).", "r²SCAN+rVV10 single point with independent-particle optics (4 atoms, 108 k-points, 54 bands, k·p interpolation between the k-points): 22 s on 4 vCPUs (Intel Xeon).", "r²SCAN+rVV10 single point with independent-particle optics (4 atoms, 108 k-points, 1 k-point for the optics, 10 empty bands): 12 s on 4 vCPUs (Intel Xeon).", "Together these used 6.8 vCPU-minutes."]}}